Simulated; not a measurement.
{"material": "amorphous Nb₂O₅", "defect": "Pb in place of Nb", "method": "These results are calculated by density functional theory, in the hybrid HSE06 unless a key names another functional. The film is modelled by 6 periodic cells, with no surface, which were chosen from 8 for a low energy and a wide gap. First the learned potential PET-MAD-S 1.6 quenched them from the melt at about 60 K/ps, with springs to keep hot anions from pairing. r²SCAN then aged each by keeping whichever of over 100 local disturbances lowered it, and r²SCAN+rVV10 relaxed it to zero stress. Plain r²SCAN then relaxed its atoms once more. Each site is a random Nb atom of a cell. The film only relaxes about the defect, and isn't melted or annealed with it, so an impurity that was there during growth may be bonded otherwise. Our plane-wave PAW DFT code relaxed each charge at fixed volume and spin, first in r²SCAN (500 eV) from distorted starts and from the neighbouring charges' structures, and then in HSE06 (450 eV) from the best of those, at Γ. Spin–orbit coupling and zero-point motion are left out. Charged cells have Kumagai and Oba's correction, and vertical levels that of Gake et al., both in our own code, with the film's dielectric constants from perturbation theory in r²SCAN, at Γ in one to three of its cells.", "known_error": "In our tests, mostly on vacancies, H and main-group guests in oxides and nitrides, a site's thermodynamic level in HSE06 moved by 0.05 eV in VASP at the same structures (root mean square), by 0.2 in a cell four times as large, and by 0.2 with 60% more starts, which moved a mean of six sites by 0.1. Most hardly moved, and a few by 1 eV or more. Those starts moved HSE06's vertical levels by 0.4 eV, and formation energies in both HSE06 and r²SCAN by 0.2, apart from two sites in Si₃N₄. Where we compared them, HSE06's gaps of such cells lay from about 1.5 eV under measured ones (SiO₂ and AlN) to about 1 over (Nb₂O₅), so whether a level near an edge is in a real film's gap isn't settled.", "check_against_measurements": "In HSE06, eleven vertical levels in amorphous oxides were 0.9 eV from measured absorption, photoemission and detrapping energies (root mean square), which misses our bar of 0.6, though an absorption also has the attraction that these leave out. The error in a change was 1.2 eV, against 2.1 for predicting none. HSE06's thermodynamic levels in two silicate glasses failed against redox potentials in melts: under 80% of pairs were in order, and changes were worse than predicting none. A melt compensates each charge and these cells don't, and the errors follow the defect's charge, by about 1 eV for each unit.", "warnings": ["Some of these results are doubtful; see the notes after them."], "definitions": "A level is the Fermi level at which two relaxed charges are equal in energy, whatever barrier lies between them. A vertical level keeps the atoms of its first charge, and has no attraction between electron and hole. Each method's edges are its own highest filled and lowest empty levels of the same cell with nothing added. They can be tail states, and they and the film's own traps can lie on the miscoordinated atoms that a fast quench leaves. U is the level at which a charge gains an electron less that at which it loses one. It is given only at sites where every carrier is on or beside the defect, and the spin on the Pb changes in both steps with no bond between anions made or broken, so its mean needn't be the difference of the mean levels. A carrier counts as spread if under about half of it lies in a sphere of 15 atoms' volume. So small a cell can't hold a shallow, hydrogen-like state. A state with no unpaired electron is spin-restricted. Each method has its own state of each charge, which is the lowest that it found, except that one with a spread carrier has to be 0.7 eV lower to count, and one with a carrier trapped elsewhere 0.5 eV. Charges that weren't tried can be lower, as the film itself can trap further carriers. A bond is any contact within 0.45 Å of the covalent radii's sum that no third atom bridges at over 80°. Formation energies have the Fermi level at the method's own valence edge, and exchange atoms with fcc Pb and bcc Nb. They leave out what the glass itself gained, where undoing the defect shows a gain. If the Pb held all the change, its formal valence would be the charge plus 5. An atom's spin or share is that in its Voronoi cell.", "charges_tried": ["0", "−1", "−2", "−3"], "site": "6 of 6", "place_angstrom": [1.7, 10.19, 8.16], "bonds_of_the_Nb_that_was_there_in_r2scan": "O at 1.82, O at 1.92, O at 1.97, O at 1.99, O at 2.04, O at 2.50 Å", "the_host_cells_atoms_by_number_of_bonds_in_r2scan": {"Nb": {"5": 9, "6": 20, "7": 1}, "O": {"2": 53, "3": 22}}, "structure_before_relaxing_made_from_the_r2scan_host": {"lattice_angstrom": [[11.808, 0.078, 0.172], [0.081, 12.061, 0.189], [0.17, 0.193, 11.564]], "positions_angstrom": {"Nb1": [1.4, 2.1, 8.36], "Nb2": [10.5, 6.53, 1.92], "Nb3": [9.65, 1.28, 10.69], "Nb4": [4.35, 5.59, 1.29], "Nb5": [10.53, -0.18, 7.41], "Nb6": [2.66, 8.62, 11.53], "Nb7": [7.25, 11.59, 5.54], "Nb8": [3.78, 3.42, 11.04], "Nb9": [8.13, 6.07, 8.19], "Nb10": [0.38, 10.86, 0.09], "Nb11": [7.42, 11.78, 2.17], "Nb12": [10.66, 3.67, 7.76], "Nb13": [3.9, 12.07, 6.89], "Nb14": [3.47, 6.8, 9.14], "Nb15": [0.68, 6.82, 7.58], "Nb16": [5.21, 10.24, 10.02], "Nb17": [7.76, 9.81, 8.14], "Nb18": [9.31, 5.23, 4.68], "Nb19": [3.85, 11.84, 0.8], "Nb20": [2.68, 10.87, 4.25], "Nb21": [6.18, 6.66, 3.49], "Nb22": [5.4, 8.5, 6.5], "Nb23": [10.26, 8.27, 10.38], "Nb24": [0.39, 8.08, 4.06], "Nb25": [10.78, 11.49, 3.69], "Nb26": [6.91, 3.83, 10.69], "Nb27": [8.99, 3.09, 1.9], "Nb28": [7.23, 8.33, 1.03], "Nb29": [9.76, 2.01, 5.07], "O30": [9.65, 0.31, 9.01], "O31": [8.76, 11.16, 7.08], "O32": [6.53, 8.37, 2.99], "O33": [4.56, 5.55, 3.13], "O34": [7.86, 4.0, 0.78], "O35": [9.3, 9.25, 8.92], "O36": [8.95, 4.15, 8.1], "O37": [3.13, 1.52, 7.48], "O38": [3.54, 11.09, 2.6], "O39": [8.52, 8.05, 11.17], "O40": [2.12, 8.45, 7.82], "O41": [8.92, 11.32, 3.78], "O42": [4.06, 8.52, 9.94], "O43": [11.63, 10.32, 7.73], "O44": [5.38, 2.93, 10.02], "O45": [1.07, 11.57, 3.88], "O46": [8.59, 12.14, 0.4], "O47": [10.52, 1.47, 3.41], "O48": [10.65, 0.1, 5.48], "O49": [1.2, 9.24, 1.0], "O50": [8.76, 3.35, 3.97], "O51": [7.39, 7.77, 7.79], "O52": [10.42, 3.85, 5.63], "O53": [1.55, 10.18, 10.07], "O54": [5.68, 9.51, 8.2], "O55": [1.85, -0.2, 0.31], "O56": [0.6, 7.28, 5.76], "O57": [7.88, 1.55, 2.22], "O58": [11.63, 7.89, 9.05], "O59": [11.06, 9.59, 4.28], "O60": [0.93, 3.16, 7.03], "O61": [9.0, 7.5, 2.02], "O62": [0.61, 0.41, 8.04], "O63": [2.15, 5.81, 8.1], "O64": [5.83, 7.07, 5.28], "O65": [11.31, 5.48, 7.65], "O66": [4.27, 9.58, 5.63], "O67": [11.33, 2.8, 9.3], "O68": [7.06, 9.7, 6.09], "O69": [6.43, 11.58, 3.91], "O70": [2.22, 11.02, 6.42], "O71": [6.16, 9.24, 11.4], "O72": [7.09, 10.8, 9.58], "O73": [10.04, 2.34, 0.6], "O74": [3.72, 12.33, 5.03], "O75": [10.76, 6.7, 0.09], "O76": [7.69, 5.64, 3.65], "O77": [3.58, 10.91, 8.48], "O78": [8.21, 2.59, 10.23], "O79": [10.92, 9.77, 11.18], "O80": [10.13, 4.73, 2.36], "O81": [9.44, 6.61, 9.2], "O82": [2.89, 4.44, 0.81], "O83": [3.63, 1.73, 0.57], "O84": [8.56, 5.84, 6.23], "O85": [6.29, 6.77, 12.87], "O86": [10.43, 6.61, 4.22], "O87": [5.85, 12.08, 6.72], "O88": [8.09, 1.23, 5.4], "O89": [7.86, 10.03, 1.57], "O90": [5.8, 11.97, 1.4], "O91": [12.19, 7.25, 2.57], "O92": [4.55, 7.18, 7.61], "O93": [3.89, 10.16, 11.7], "O94": [3.44, 7.24, 1.1], "O95": [5.35, 4.08, 0.52], "O96": [11.53, 12.59, 11.05], "O97": [1.99, 9.0, 4.07], "O98": [11.13, 11.21, 1.91], "O99": [4.16, 5.46, 10.14], "O100": [2.41, 2.93, 9.84], "O101": [6.97, 5.29, 9.54], "O102": [1.99, 7.28, 10.41], "O103": [4.86, 12.02, 10.57], "O104": [10.28, 1.85, 7.01], "Pb105": [1.7, 10.19, 8.16]}}, "gap_in_hse06_ev": 4.32, "gap_in_r2scan_ev": 3.23, "levels": [{"charges": "0/−1", "above_valence_edge_in_hse06_ev": 0.63, "below_conduction_edge_in_hse06_ev": 3.69, "above_valence_edge_in_r2scan_ev": 0.01, "notes_on_hse06": ["Here the spin changes on the atoms beside the Pb, and hardly on the Pb itself."]}, {"charges": "−1/−2", "above_valence_edge_in_hse06_ev": 3.01, "below_conduction_edge_in_hse06_ev": 1.3, "above_valence_edge_in_r2scan_ev": 2.19}, {"charges": "−2/−3", "above_valence_edge_in_hse06_ev": 2.24, "below_conduction_edge_in_hse06_ev": 2.08, "above_valence_edge_in_r2scan_ev": 1.56}, {"charges": "−1/−3", "above_valence_edge_in_hse06_ev": 2.63, "below_conduction_edge_in_hse06_ev": 1.69, "above_valence_edge_in_r2scan_ev": 1.87}], "vertical_levels": [{"from_charge": "0", "to_charge": "−1", "above_valence_edge_in_hse06_ev": 2.12, "below_conduction_edge_in_hse06_ev": 2.19}, {"from_charge": "−1", "to_charge": "−2", "above_valence_edge_in_hse06_ev": 4.25, "below_conduction_edge_in_hse06_ev": 0.06}, {"from_charge": "−2", "to_charge": "−1", "above_valence_edge_in_hse06_ev": 1.8, "below_conduction_edge_in_hse06_ev": 2.52}, {"from_charge": "−2", "to_charge": "−3", "above_valence_edge_in_hse06_ev": 3.5, "below_conduction_edge_in_hse06_ev": 0.81}, {"from_charge": "−3", "to_charge": "−2", "above_valence_edge_in_hse06_ev": 1.24, "below_conduction_edge_in_hse06_ev": 3.08}], "u_by_charge_in_hse06_ev": {"−2": -0.78}, "states_in_hse06": [{"charge": "0", "unpaired_electrons": 1, "carriers": "on or beside the defect", "lowest_of_the_charges_tried_at_fermi_levels": "below 0.63 eV", "formation_energy_in_r2scan_ev": 8.92, "bonds_of_the_added_Pb": "O at 2.05, O at 2.08, O at 2.09, O at 2.12, O at 2.19 Å", "atoms_with_most_spin": [{"atom": "O53", "spin": 0.8, "from_the_added_atom_angstrom": 2.2, "bonds": "Nb at 2.14, Pb at 2.19, Nb at 2.35 Å"}, {"atom": "O79", "spin": 0.16, "from_the_added_atom_angstrom": 3.7, "bonds": "Nb at 1.85, Nb at 2.04 Å"}], "other_minima": [{"uncorrected_energy_over_this_in_hse06_ev": -0.4, "unpaired_electrons": 1, "carriers": "some trapped elsewhere in the film"}, {"uncorrected_energy_over_this_in_hse06_ev": 0.36, "unpaired_electrons": 1}], "unpaired_electrons_tried_in_either_method": [1], "starts": {"HSE06": 3, "r²SCAN": 16}, "largest_force_ev_per_angstrom": 0.037, "relaxed_positions_of_atoms_that_moved_over_0.15_angstrom": {"Nb1": [1.46, 2.17, 8.18], "Nb8": [3.74, 3.52, 10.91], "Nb13": [3.99, 12.15, 6.79], "Nb18": [9.17, 5.2, 4.75], "Nb19": [3.85, 11.94, 0.68], "Nb20": [2.63, 11.09, 4.13], "Nb22": [5.51, 8.41, 6.58], "Nb24": [0.56, 8.22, 4.01], "O37": [3.2, 1.59, 7.35], "O38": [3.51, 11.28, 2.49], "O39": [8.66, 8.29, 11.26], "O40": [2.19, 8.21, 7.77], "O45": [1.04, 11.78, 3.78], "O56": [0.68, 7.32, 5.62], "O60": [0.93, 3.16, 6.83], "O65": [11.29, 5.52, 7.47], "O66": [4.4, 9.49, 5.8], "O67": [11.52, 2.95, 9.19], "O70": [2.33, 11.11, 6.2], "O74": [3.82, 12.42, 4.93], "O75": [10.8, 6.84, 0.17], "O77": [3.67, 11.02, 8.38], "O79": [11.21, 9.78, 10.98], "O80": [10.13, 4.68, 2.13], "O81": [9.45, 6.61, 9.36], "O83": [3.6, 1.77, 0.42], "O86": [10.28, 6.48, 4.17], "O89": [7.75, 10.01, 1.68], "O92": [4.64, 7.1, 7.71], "O97": [2.13, 9.17, 3.99], "O100": [2.45, 3.0, 9.69], "Pb105": [1.76, 10.2, 7.99]}}, {"charge": "−1", "unpaired_electrons": 0, "lowest_of_the_charges_tried_at_fermi_levels": "above 0.63 eV and below 2.63 eV", "formation_energy_in_r2scan_ev": 8.93, "correction_included_in_hse06_ev": 0.01, "bonds_of_the_added_Pb": "O at 2.06, O at 2.08, O at 2.10, O at 2.12, O at 2.19, O at 2.50 Å", "unpaired_electrons_tried_in_either_method": [0], "starts": {"HSE06": 2, "r²SCAN": 10}, "largest_force_ev_per_angstrom": 0.029, "relaxed_positions_of_atoms_that_moved_over_0.15_angstrom": {"Nb4": [4.35, 5.7, 0.99], "Nb8": [3.79, 3.25, 11.14], "Nb13": [3.99, 12.21, 6.85], "Nb14": [3.51, 6.96, 9.09], "Nb19": [3.83, 11.72, 0.92], "Nb21": [6.07, 6.59, 3.4], "O32": [6.37, 8.29, 2.88], "O33": [4.52, 5.58, 2.88], "O37": [3.2, 1.64, 7.39], "O40": [2.2, 8.28, 7.79], "O42": [3.93, 8.74, 9.84], "O53": [1.63, 10.24, 10.27], "O55": [1.84, -0.22, 0.46], "O63": [2.21, 5.79, 8.24], "O67": [11.47, 2.89, 9.25], "O70": [2.35, 11.08, 6.37], "O77": [3.79, 11.09, 8.44], "O82": [2.9, 4.44, 0.66], "O85": [6.32, 6.74, 12.71], "O99": [4.37, 5.99, 10.37]}}, {"charge": "−2", "unpaired_electrons": 1, "carriers": "on or beside the defect", "formation_energy_in_r2scan_ev": 11.12, "correction_included_in_hse06_ev": 0.01, "bonds_of_the_added_Pb": "O at 2.15, O at 2.19, O at 2.20, O at 2.24, O at 2.45 Å", "atoms_with_most_spin": [{"atom": "Pb105", "spin": 0.3}, {"atom": "O53", "spin": 0.14, "from_the_added_atom_angstrom": 2.2, "bonds": "Nb at 1.94, Nb at 2.12, Pb at 2.19 Å"}, {"atom": "O40", "spin": 0.13, "from_the_added_atom_angstrom": 2.1, "bonds": "Nb at 1.97, Pb at 2.15, Nb at 2.19 Å"}], "unpaired_electrons_tried_in_either_method": [1], "starts": {"HSE06": 1, "r²SCAN": 14}, "largest_force_ev_per_angstrom": 0.039, "relaxed_positions_of_atoms_that_moved_over_0.15_angstrom": {"Nb4": [4.34, 5.69, 0.96], "Nb8": [3.76, 3.22, 11.14], "Nb19": [3.86, 11.71, 0.94], "Nb21": [6.04, 6.59, 3.38], "O32": [6.33, 8.29, 2.84], "O33": [4.51, 5.57, 2.87], "O38": [3.62, 10.98, 2.7], "O40": [2.26, 8.1, 7.71], "O42": [3.91, 8.73, 9.83], "O43": [11.39, 10.35, 7.64], "O53": [1.71, 10.28, 10.39], "O54": [5.74, 9.37, 8.22], "O55": [1.86, -0.2, 0.55], "O63": [2.17, 5.7, 8.35], "O70": [2.35, 11.09, 6.36], "O71": [6.19, 9.18, 11.26], "O72": [6.99, 10.9, 9.49], "O77": [3.92, 11.09, 8.44], "O82": [2.88, 4.41, 0.65], "O83": [3.63, 1.64, 0.71], "O84": [8.42, 5.75, 6.23], "O85": [6.31, 6.71, 12.69], "O86": [10.27, 6.57, 4.23], "O91": [12.14, 7.22, 2.71], "O92": [4.7, 7.06, 7.65], "O99": [4.37, 5.99, 10.4]}}, {"charge": "−3", "unpaired_electrons": 0, "carriers": "on or beside the defect", "lowest_of_the_charges_tried_at_fermi_levels": "above 2.63 eV", "formation_energy_in_r2scan_ev": 12.67, "correction_included_in_hse06_ev": 0.04, "bonds_of_the_added_Pb": "O at 2.29, O at 2.33, O at 2.33, O at 2.36 Å", "other_minima": [{"uncorrected_energy_over_this_in_hse06_ev": 0.2, "unpaired_electrons": 0}], "unpaired_electrons_tried_in_either_method": [0, 2], "starts": {"HSE06": 2, "r²SCAN": 19}, "largest_force_ev_per_angstrom": 0.023, "relaxed_positions_of_atoms_that_moved_over_0.15_angstrom": {"Nb4": [4.36, 5.68, 0.94], "Nb8": [3.78, 3.2, 11.14], "Nb10": [0.53, 10.92, 0.24], "Nb15": [0.85, 6.72, 7.64], "Nb19": [3.93, 11.7, 0.98], "Nb21": [6.03, 6.59, 3.38], "Nb22": [5.53, 8.4, 6.52], "O31": [8.61, 11.26, 7.13], "O32": [6.33, 8.28, 2.82], "O33": [4.52, 5.55, 2.87], "O38": [3.69, 10.93, 2.71], "O39": [8.65, 8.1, 11.22], "O40": [2.33, 7.93, 7.63], "O42": [3.91, 8.72, 9.82], "O43": [11.21, 10.31, 7.47], "O49": [1.15, 9.2, 1.17], "O51": [7.52, 7.74, 7.72], "O53": [1.84, 10.35, 10.52], "O54": [5.78, 9.32, 8.26], "O55": [1.91, -0.16, 0.67], "O62": [0.45, 0.47, 7.98], "O63": [2.16, 5.62, 8.48], "O66": [4.36, 9.45, 5.76], "O70": [2.34, 11.06, 6.33], "O71": [6.23, 9.13, 11.22], "O72": [6.98, 10.91, 9.5], "O75": [10.82, 6.82, 0.17], "O77": [4.01, 11.09, 8.45], "O79": [11.08, 9.77, 11.06], "O82": [2.9, 4.39, 0.65], "O83": [3.69, 1.64, 0.73], "O84": [8.41, 5.74, 6.24], "O85": [6.33, 6.69, 12.69], "O86": [10.25, 6.58, 4.24], "O91": [12.16, 7.2, 2.76], "O92": [4.76, 7.0, 7.7], "O93": [4.06, 10.1, 11.84], "O95": [5.32, 3.94, 0.44], "O99": [4.37, 5.99, 10.42], "O100": [2.4, 2.73, 9.91], "O102": [1.95, 7.44, 10.44], "O104": [10.16, 1.94, 6.95], "Pb105": [1.55, 10.0, 8.24]}}], "notes_on_the_results": {"warnings": ["A later check found that this learned potential's quench tends to leave Nb₂O₅ too open. We haven't tested how that affects the defects."]}}